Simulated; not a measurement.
{"material": "amorphous As₃₈Te₆₂", "family": "selector and phase-change alloys", "design": {"base": "Te", "second": "As", "second_percent": 38, "third": null, "third_percent": 0, "fourth": null, "fourth_percent": 0}, "nominal_atomic_percent": {"As": 38.0, "Te": 62.0}, "method": "A learned potential (a NEP) made 4 melts of about 100 atoms at 1400 K. The DFT code then cooled them on r²SCAN+rVV10's own forces, from 1200 to 300 K at 14 K/ps under 0.3 GPa, at Γ, with large-core PAW datasets, a cutoff of 300 eV, a smearing of 0.15 eV, steps of 12 fs and a loose convergence of the electrons. It then relaxed the atoms and the volume at 0 K, with its usual datasets. The load was chosen to bring six trial glasses near their measured densities when a learned potential cooled them. So fast a quench leaves more disorder than a real glass has, and the composition may really crystallise or unmix. The DFT code calculated the cells in r²SCAN+rVV10 at Γ, without spin. A cell counts as relaxed if no force is over 0.15 eV/Å. A learned potential proposes how the ions follow a strain or a field, and directions in which it slides are pinned. That can leave one cell's modulus a fifth too high. The moduli are Voigt's averages, an upper bound. Neighbours are counted within 0.4 Å of the sum of their covalent radii but not across four-membered rings, and their means are over the atoms. The mean bond length averages each kind of bond's median. The formation energy is from the elements' crystals, in the same build and at the same cutoff but on their own k-meshes, with no correction. The electrons' responses are plain r²SCAN's. ε∞ and the Born charges are by perturbation theory, on a shifted 2×2×2 mesh. The spectrum is the DFT code's, of independent electrons on a 2×2×2 mesh, with the empty bands raised by HSE06's shift. Tauc's line is fitted where α is 100,000 to 400,000 per cm. The index is at 1550 nm, from that spectrum alone. The index leaves out the defects' absorption, below the Tauc gap or under 0.25 eV in r²SCAN. From that cut up to the foot of the range of Tauc's fit, or to 0.2 eV above the cut if that is higher, ε₂ is capped by a curve of Tauc's form, (1 − cut/E)², which is scaled to meet the spectrum there, so that ε₂ falls to zero with no step. That shape is a choice. The index's standard error holds the cut and the cap still. A nearly gapless cell's index can be a fifth from the others'. In plain r²SCAN the mean gap of the cells is 0.60 eV at Γ, but 0.50 eV on the spectrum's mesh, so a gap at Γ can overstate a cell's band gap.", "check_against_measurements": "None of these values has been checked against measurements.", "density_g_per_cm3": {"mean": 5.345, "standard_error": 0.033, "cells": 4}, "youngs_modulus_gpa": null, "refractive_index": {"mean": 4.157, "standard_error": 0.058, "cells": 4}, "static_dielectric_constant": {"mean": 23.812, "standard_error": 1.132, "cells": 4}, "tauc_gap_ev": {"mean": 0.77, "standard_error": 0.023, "cells": 4}, "mean_coordination": {"mean": 2.455, "standard_error": 0.005, "cells": 4}, "mean_bond_length_angstrom": {"mean": 2.661, "standard_error": 0.003, "cells": 4}, "formation_energy_ev_per_atom": {"mean": 0.111, "standard_error": 0.002, "cells": 4}, "reuss_lower_bound_on_youngs_modulus_gpa": null, "neighbours": {"As": {"As": {"number": 1.276, "median_distance_angstrom": 2.494}, "Te": {"number": 1.743, "median_distance_angstrom": 2.644}}, "Te": {"As": {"number": 1.069, "median_distance_angstrom": 2.644}, "Te": {"number": 1.04, "median_distance_angstrom": 2.822}}}, "spectrum": {"note": "Near and below the gap it includes the defect states that so fast a quench leaves. There one cell's transition can dominate, and so coarse a mesh can exaggerate it.", "photon_energy_ev": [0.3, 0.8, 1.3, 1.8, 2.3, 2.8, 3.3, 3.8], "epsilon_2": [0.0, 0.787, 6.962, 13.116, 16.147, 16.185, 15.12, 13.08]}, "each_cells_hse06_gap_between_levels_at_gamma_ev": [0.641, 0.965, 0.839, 1.038], "hse06_shift_of_the_spectrum_ev": 0.328, "each_cells_refractive_index": [4.253, 3.986, 4.204, 4.178], "notes_on_the_results": {"why_null": "Values of youngs_modulus_gpa and reuss_lower_bound_on_youngs_modulus_gpa that aren't known to be sound are left out.", "remarks": ["HSE06's highest filled and lowest empty levels at Γ may be a defect's.", "HSE06's shift is how much further apart it puts the six levels on each side of the gap, on average, than r²SCAN does.", "Tauc's line is fitted to the cells' mean r²SCAN spectrum of independent electrons, raised by HSE06's shift, where α is 100,000 to 400,000 cm⁻¹.", "The cells that have a spectrum have a mean density of 5.345 g/cm³.", "These cells' mean spectrum absorbs at the index's wavelength (α is about 8,000 cm⁻¹, before any cap), so that figure is the real part.", "The index depends on the place and the shape of its cut. With a linear ramp from 0.2 eV below the cut to 0.2 eV above it, in place of the cap, it would be 4.155."]}, "run_times": ["melt and quench on a learned NEP in LAMMPS, and an anneal on PET-MAD-S 1.6, of which only 4 hot melts are used here, 6 runs (100 atoms): 661 to 694 s each on 4 vCPUs (Intel Xeon).", "r²SCAN+rVV10 dynamics in the DFT code, for one of a quench's four stages, 16 runs (100 atoms): 159 to 242 s each on one H100.", "r²SCAN+rVV10 relaxation, 4 runs (100 atoms): 120 to 195 s each on 8 vCPUs (AMD EPYC).", "r²SCAN optical spectrum and HSE06 levels in the DFT code, 4 runs (100 atoms): 134 to 466 s each on 16 vCPUs (AMD EPYC, Intel Xeon).", "r²SCAN+rVV10 elastic constants in the DFT code, with the ions' moves proposed by the learned potential PET-MAD-S 1.6, 4 runs (100 atoms): 185 to 339 s each on 16 vCPUs (AMD EPYC, Intel Xeon).", "r²SCAN response to a field in the DFT code, 4 runs (100 atoms): 23 to 33 s each on one H100.", "r²SCAN+rVV10 force constants in the DFT code, along moves proposed by the learned potential PET-MAD-S 1.6, 4 runs (100 atoms): 100 to 180 s each on 16 vCPUs (AMD EPYC)."]}